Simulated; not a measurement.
{"formula": "C13H16N2O4", "space_group": "P2_1", "property": "Bader charges", "method": {"name": "r²SCAN+rVV10, with Bader's analysis of the density", "program": "our DFT code", "known_error": "In our tests on over 100 crystals, our DFT code's and VASP's mean charges of an element differed by 0.01 e in the median, and by about 0.3 e at most, in perchlorates, where our DFT code's match a calculation with all the electrons."}, "notes": ["Sites are numbered by element in the order of the structure's list, and are given only where an element's atoms differ by 0.05 e or more.", "A Bader charge is not an oxidation state: in a salt it's usually smaller, and in an alloy it also counts how the atoms share the space.", "Our own script averages the atoms' charges, and gives any maximum of the density on a bond between two like atoms of a non-metal or metalloid to those atoms.", "The remaining notes are on the crystal's structure and ground state.", "In a crystal of molecules, the gap in r²SCAN+rVV10 was typically 35 to 45% narrower than by G₀W₀ in our tests."], "structure": {"cell": {"a": 8.391, "b": 7.444, "c": 9.288, "beta": 96.23}, "sites": [["C", "2a", 0.0184, 0, 0.3272], ["C", "2a", 0.081, 0.9567, 0.7813], ["C", "2a", 0.1089, 0.6328, 0.738], ["C", "2a", 0.1568, 0.2555, 0.2322], ["C", "2a", 0.1625, 0.0551, 0.2582], ["C", "2a", 0.2327, 0.3085, 0.0958], ["C", "2a", 0.2381, 0.6726, 0.6413], ["C", "2a", 0.2588, 0.9669, 0.7603], ["C", "2a", 0.2827, 0.9552, 0.2188], ["C", "2a", 0.3041, 0.1574, 0.7224], ["C", "2a", 0.3866, 0.2059, 0.09], ["C", "2a", 0.4086, 0.0417, 0.1472], ["C", "2a", 0.4434, 0.8767, 0.5778], ["H", "2a", 0.0139, 0.3601, 0.6929], ["H", "2a", 0.039, 0.0232, 0.4443], ["H", "2a", 0.1479, 0.2704, 0.0012], ["H", "2a", 0.1692, 0.5804, 0.841], ["H", "2a", 0.1744, 0.5561, 0.121], ["H", "2a", 0.221, 0.3262, 0.325], ["H", "2a", 0.2429, 0.3322, 0.5717], ["H", "2a", 0.2622, 0.2453, 0.8051], ["H", "2a", 0.2877, 0.8119, 0.2404], ["H", "2a", 0.3254, 0.9366, 0.8662], ["H", "2a", 0.4145, 0.9787, 0.4954], ["H", "2a", 0.4352, 0.1682, 0.7305], ["H", "2a", 0.4767, 0.268, 0.0311], ["H", "2a", 0.4809, 0.7538, 0.5283], ["H", "2a", 0.4599, 0.4253, 0.3442], ["H", "2a", 0.5194, 0.9701, 0.137], ["O", "2a", 0.0065, 0.0921, 0.813], ["O", "2a", 0.2319, 0.2014, 0.5832], ["O", "2a", 0.2692, 0.4951, 0.0905], ["O", "2a", 0.2818, 0.5546, 0.56], ["N", "2a", 0.0158, 0.7935, 0.7681], ["N", "2a", 0.3034, 0.8368, 0.6525]], "relaxed_in": "r²SCAN+rVV10", "starting_structure": "a measured one from the Crystallography Open Database"}, "values": {"mean_charges_e": {"C": 0.41, "H": 0.13, "O": -1.22, "N": -1.27}, "charges_of_unlike_sites_e": {"C1": 0.0, "C2": 1.55, "C3": 0.32, "C4": 0.32, "C5": -0.06, "C6": 0.54, "C7": 1.52, "C8": 0.34, "C9": -0.01, "C10": 0.57, "C11": -0.07, "C12": -0.05, "C13": 0.31, "H1": 0.1, "H2": 0.08, "H3": 0.05, "H4": 0.08, "H5": 0.62, "H6": 0.08, "H7": 0.63, "H8": 0.03, "H9": 0.07, "H10": 0.07, "H11": 0.08, "H12": 0.02, "H13": 0.05, "H14": 0.08, "H15": 0.05, "H16": 0.05, "O1": -1.24, "O2": -1.19, "O3": -1.18, "O4": -1.25}, "mean_basin_volumes_Å3": {"C": 8.1, "H": 5.5, "O": 17.0, "N": 11.5}}, "ground_state": {"method": "r²SCAN+rVV10", "program": "our DFT code", "energy_above_hull_meV_per_atom": 211, "magnetic_order": "none"}, "notes_on_the_results": {"notes": ["The remaining notes are on the crystal's structure and ground state.", "Its volume ends 7% smaller than in the measured structure from which it began. The calculation leaves out thermal and zero-point expansion."]}, "run_times": {"this_property": ["Our DFT code, r²SCAN+rVV10 single point with Bader charges (70 atoms, 72 k-points): 70 s on 16 vCPUs (Intel Xeon)."]}}